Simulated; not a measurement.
{"material": "Pm-3m YAg(110) on P6₃/mmc Hf(10-10)", "family": "joints between two conductors", "design": {"substrate": "Hf", "film": "YAg", "fit": 1}, "method": "One abrupt interface between two stoichiometric slabs in vacuum, at 0 K, with the film strained to the substrate. Indices are on the axes of each space group's standard setting. Each crystal was relaxed beforehand in r²SCAN+rVV10 in VASP. The learned potential PET-MAD ranked its faces and endings, and with D3 chose the arrangement, and but for magnetic metals and some other magnets set the film's thinning and inner displacements and each slab's far face, which DFT holds as they are. r²SCAN+rVV10 in our DFT code (PAW, 480 eV, dipole correction) relaxed up to 6 Å on each side of the interface, and the same atoms of each slab alone, for up to three pairs of endings. The values are those of the pair with the highest work of separation less the cost of its two cuts, which is the potential's less what the bare slabs gain in DFT.", "check_against_measurements": {"summary": "The works were compared with published values for 30 pairs. The 6 pairs of solid elements, whose values rest on estimated surface energies, were 0.27 J/m² off (root mean square), but the 24 of a metal on a carbide, nitride or boride, mostly measured as liquid drops and then raised by 28% (the median by which the solid metals' calculated surface energies exceed their liquids' measured surface tensions), were 1.3 J/m² too high on average, and their differences hardly beat predicting none (1.15 against 1.26 J/m²). The work functions of 41 faces, nearly all of elements, were 0.31 eV off, and 0.11 eV too low on average. Works between other compounds, and the distance, are unchecked. About a fifth of the library was added after this comparison: most of its magnets, ordered alloys and semimetals, every crystal of over 24 atoms, and those with Pr, Nd or a noble gas.", "properties": {"work of separation": {"bar": "missed, with an error in a change of 1.18 J/m², against a bar of 0.45 and 1.44 for predicting no change", "least_change_taken_as_resolved": "1.45 J/m²"}, "contact potential": {"bar": "missed, with an error in a change of 0.41 eV, against a bar of 0.30 and 0.82 for predicting no change", "least_change_taken_as_resolved": "0.45 eV"}}}, "warnings": ["Nothing tests how far the two crystals would react in time, or whether this interface could be grown. Other faces, endings or oxygen contents can give very different values."], "substrate": {"formula": "Hf", "space_group": "P6_3/mmc", "lattice_lengths_A": [3.183, 3.183, 5.022], "face": "(10-10)", "cells_in_the_ending": 1, "outer_planes_before_relaxing": "Hf, Hf at 0.9 Å, Hf at 2.8 Å", "bare_work_function_eV": 3.97}, "film": {"formula": "YAg", "space_group": "Pm-3m", "lattice_lengths_A": [3.61, 3.61, 3.61], "face": "(110)", "cells_in_the_ending": 1, "outer_planes_before_relaxing": "YAg, YAg at 2.6 Å", "on_the_relaxed_bare_face": "each element's outermost atom lies at a depth of 0.0 Å for Y and 0.3 Å for Ag", "note": "The lattice lengths are the unstrained crystal's, and the bare levels the strained film's.", "bare_work_function_eV": 3.4}, "fit": "7 cells of YAg(110) on 8 of Hf(10-10), with [2-21] along [1-21-1], in 127.9 Å² and 150 atoms; the film is strained by +0.6% and −1.5% in the plane and +0.4% along its normal", "values": {"work_of_separation_J_per_m2": 2.73, "shortest_distance_across_A": 2.76, "contact_potential_eV": -0.57}, "standard_errors": {}, "definitions": {"work_of_separation_J_per_m2": "The energy to part the interface into two relaxed slabs, with the film still strained.", "shortest_distance_across_A": "The shortest distance between an atom of the substrate and one of the film.", "contact_potential_eV": "The film's work function less the substrate's, on the bare faces that join."}, "search": ["the learned potential PET-MAD, with D3's dispersion, relaxed 32 placings, and has a work of separation of 2.79 J/m² for this one", "Hf ends, before relaxing and in one cell of its face, in Hf, Hf at 0.9 Å, Hf at 2.8 Å", "YAg ends, before relaxing and in one cell of its face, in YAg, YAg at 2.6 Å"], "other_endings": [], "bonding": "shortest distance across 2.76 Å (Ag–Hf, the film's atom first); contacts within 1.17 times their covalent radii and 0.7 Å of both atoms' shortest: Ag–Hf 12.5 per nm² at 2.76–3.43 Å, Y–Hf 15.6 per nm² at 3.03–3.68 Å", "structure": {"cell_A": [[-9.548, -5.022, 0.0], [6.365, -10.044, 0.0], [0.0, 0.0, 38.4]], "symbols": "Hf Hf Hf Hf Hf Hf Hf Hf Hf Hf Hf Hf Hf Hf Hf Hf Hf Hf Hf Hf Hf Hf Hf Hf Hf Hf Hf Hf Hf Hf Hf Hf Hf Hf Hf Hf Hf Hf Hf Hf Hf Hf Hf Hf Hf Hf Hf Hf Hf Hf Hf Hf Hf Hf Hf Hf Hf Hf Hf Hf Hf Hf Hf Hf Hf Hf Hf Hf Hf Hf Hf Hf Hf Hf Hf Hf Hf Hf Hf Hf Y Ag Y Ag Y Ag Y Ag Y Ag Y Ag Y Ag Y Ag Y Ag Y Ag Y Ag Y Ag Y Ag Y Ag Y Ag Y Ag Y Ag Y Ag Y Ag Y Ag Y Ag Y Ag Y Ag Y Ag Y Ag Y Ag Y Ag Y Ag Y Ag Y Ag Y Ag Y Ag Y Ag Y Ag Y Ag", "substrate_atoms": 80, "positions_from_the_learned_potential_A": [[3.17, -11.29, 6.98], [-4.79, -3.77, 7.87], [1.58, -11.29, 9.65], [-6.37, -3.77, 10.6], [3.18, -11.3, 12.42], [-4.77, -3.77, 13.34], [1.58, -11.29, 15.21], [-6.35, -3.79, 16.11], [3.13, -11.29, 18.09], [-4.72, -3.92, 18.73], [-0.02, -6.27, 6.98], [-1.61, -8.79, 7.87], [-1.6, -6.27, 9.65], [-3.19, -8.79, 10.6], [-0.0, -6.28, 12.42], [-1.59, -8.79, 13.34], [-1.57, -6.29, 15.13], [-3.19, -8.83, 16.06], [0.03, -6.23, 17.96], [-1.61, -8.64, 18.71], [-0.02, -1.25, 6.98], [-1.61, -3.77, 7.87], [-1.6, -1.25, 9.65], [-3.19, -3.77, 10.6], [-0.0, -1.26, 12.42], [-1.59, -3.77, 13.34], [-1.59, -1.25, 15.2], [-3.17, -3.73, 16.07], [-0.01, -1.3, 17.95], [-1.66, -3.81, 18.82], [3.17, -6.27, 6.98], [1.58, -8.79, 7.87], [1.58, -6.27, 9.65], [-0.01, -8.79, 10.6], [3.18, -6.28, 12.42], [1.59, -8.79, 13.34], [1.62, -6.28, 15.2], [-0.01, -8.77, 16.1], [3.25, -6.25, 17.94], [1.56, -8.66, 18.7], [-6.38, -6.27, 6.98], [1.58, -3.77, 7.87], [-7.97, -6.27, 9.65], [-0.01, -3.77, 10.6], [-6.37, -6.28, 12.42], [1.59, -3.77, 13.34], [-7.97, -6.28, 15.2], [-0.02, -3.78, 16.07], [-6.35, -6.34, 17.96], [1.61, -3.78, 18.66], [-0.02, -11.29, 6.98], [-1.61, -13.81, 7.87], [-1.6, -11.29, 9.65], [-3.19, -13.81, 10.6], [-0.0, -11.3, 12.42], [-1.59, -13.81, 13.34], [-1.56, -11.32, 15.21], [-3.19, -13.81, 16.13], [0.02, -11.3, 17.96], [-1.54, -13.94, 18.7], [-3.2, -11.29, 6.98], [4.76, -8.79, 7.87], [-4.78, -11.29, 9.65], [3.17, -8.79, 10.6], [-3.18, -11.3, 12.42], [4.77, -8.79, 13.34], [-4.76, -11.32, 15.19], [3.19, -8.79, 16.12], [-3.08, -11.32, 18.07], [4.8, -8.81, 18.87], [-3.2, -6.27, 6.98], [-4.79, -8.79, 7.87], [-4.78, -6.27, 9.65], [-6.37, -8.79, 10.6], [-3.18, -6.28, 12.42], [-4.77, -8.79, 13.34], [-4.77, -6.27, 15.13], [-6.33, -8.78, 16.07], [-3.16, -6.28, 17.71], [-4.66, -8.77, 18.82], [-2.69, -9.89, 31.42], [-4.97, -12.04, 31.17], [-5.19, -10.26, 28.81], [-2.46, -11.69, 28.93], [-2.69, -9.9, 26.28], [-4.96, -12.05, 26.28], [-5.24, -10.32, 23.71], [-2.48, -11.64, 23.9], [-2.73, -10.0, 21.25], [-5.05, -11.68, 20.66], [-2.24, -13.48, 31.42], [5.04, -10.61, 31.17], [4.81, -8.82, 28.81], [-8.37, -5.23, 28.93], [-2.23, -13.48, 26.28], [5.04, -10.61, 26.28], [4.8, -8.82, 23.79], [-8.28, -5.23, 23.77], [-2.55, -13.35, 21.44], [-1.24, -0.92, 20.67], [2.31, -9.17, 31.42], [0.03, -11.33, 31.17], [-0.19, -9.54, 28.81], [2.54, -10.97, 28.93], [2.31, -9.18, 26.28], [0.04, -11.33, 26.28], [-0.18, -9.58, 23.71], [2.56, -11.01, 23.9], [2.6, -9.33, 21.41], [0.04, -11.36, 20.78], [-8.15, -7.02, 31.42], [-0.87, -4.15, 31.17], [-1.1, -2.37, 28.81], [1.63, -3.8, 28.93], [-8.14, -7.03, 26.28], [-0.87, -4.16, 26.28], [-1.03, -2.3, 23.71], [1.63, -3.81, 23.55], [-8.0, -6.73, 21.01], [-0.53, -3.97, 21.33], [-3.6, -2.72, 31.42], [-5.88, -4.87, 31.17], [0.26, -13.13, 28.81], [-3.37, -4.51, 28.93], [-3.6, -2.72, 26.28], [-5.87, -4.88, 26.28], [0.26, -13.08, 23.71], [-3.38, -4.52, 23.73], [-3.54, -2.62, 21.29], [-6.03, -4.55, 21.16], [1.86, -5.59, 31.42], [-0.42, -7.74, 31.17], [-0.65, -5.95, 28.81], [2.08, -7.38, 28.93], [1.86, -5.59, 26.28], [-0.42, -7.75, 26.28], [-0.7, -5.97, 23.66], [1.99, -7.38, 23.76], [1.71, -5.88, 21.02], [-0.28, -8.05, 21.15], [-3.15, -6.3, 31.42], [-5.42, -8.46, 31.17], [-5.65, -6.67, 28.81], [-2.92, -8.1, 28.93], [-3.14, -6.31, 26.28], [-5.42, -8.46, 26.28], [-5.59, -6.64, 23.66], [-2.91, -8.1, 23.7], [-3.15, -6.3, 20.84], [-5.76, -8.64, 21.35]], "relaxed_positions_A": [[3.17, -11.29, 6.98], [-4.79, -3.77, 7.87], [1.58, -11.29, 9.65], [-6.37, -3.77, 10.6], [3.18, -11.3, 12.42], [-4.77, -3.77, 13.34], [1.58, -11.28, 15.2], [-6.34, -3.77, 16.1], [3.14, -11.29, 18.02], [-4.73, -3.92, 18.7], [-0.02, -6.27, 6.98], [-1.61, -8.79, 7.87], [-1.6, -6.27, 9.65], [-3.19, -8.79, 10.6], [0.0, -6.28, 12.42], [-1.59, -8.79, 13.34], [-1.58, -6.29, 15.14], [-3.2, -8.82, 16.04], [-0.0, -6.24, 17.95], [-1.63, -8.64, 18.69], [-0.02, -1.25, 6.98], [-1.61, -3.77, 7.87], [-1.6, -1.25, 9.65], [-3.19, -3.77, 10.6], [0.0, -1.26, 12.42], [-1.59, -3.77, 13.34], [-1.59, -1.24, 15.19], [-3.16, -3.73, 16.04], [-0.01, -1.29, 17.94], [-1.66, -3.79, 18.81], [3.17, -6.27, 6.98], [1.58, -8.79, 7.87], [1.58, -6.27, 9.65], [-0.01, -8.79, 10.6], [3.18, -6.28, 12.42], [1.59, -8.79, 13.34], [1.6, -6.27, 15.2], [-0.02, -8.78, 16.09], [3.21, -6.25, 17.94], [1.54, -8.69, 18.71], [-6.38, -6.27, 6.98], [1.58, -3.77, 7.87], [-7.97, -6.27, 9.65], [-0.01, -3.77, 10.6], [-6.37, -6.28, 12.42], [1.59, -3.77, 13.34], [-7.96, -6.28, 15.2], [-0.02, -3.78, 16.07], [-6.35, -6.32, 17.95], [1.6, -3.77, 18.67], [-0.02, -11.29, 6.98], [-1.61, -13.81, 7.87], [-1.6, -11.29, 9.65], [-3.19, -13.81, 10.6], [0.0, -11.3, 12.42], [-1.59, -13.81, 13.34], [-1.58, -11.32, 15.2], [-3.18, -13.83, 16.12], [0.0, -11.3, 17.95], [-1.53, -13.9, 18.71], [-3.2, -11.29, 6.98], [4.76, -8.79, 7.87], [-4.78, -11.29, 9.65], [3.17, -8.79, 10.6], [-3.18, -11.3, 12.42], [4.77, -8.79, 13.34], [-4.77, -11.32, 15.19], [3.19, -8.78, 16.12], [-3.13, -11.31, 18.01], [4.78, -8.8, 18.89], [-3.2, -6.27, 6.98], [-4.79, -8.79, 7.87], [-4.78, -6.27, 9.65], [-6.37, -8.79, 10.6], [-3.18, -6.28, 12.42], [-4.77, -8.79, 13.34], [-4.78, -6.26, 15.14], [-6.34, -8.78, 16.07], [-3.18, -6.28, 17.71], [-4.7, -8.77, 18.81], [-2.71, -9.88, 31.45], [-4.98, -12.04, 31.2], [-5.21, -10.25, 28.85], [-2.48, -11.68, 28.96], [-2.7, -9.89, 26.31], [-4.98, -12.04, 26.31], [-5.25, -10.32, 23.72], [-2.49, -11.64, 23.93], [-2.72, -9.98, 21.25], [-5.05, -11.63, 20.63], [-2.25, -13.47, 31.45], [5.02, -10.6, 31.2], [4.8, -8.82, 28.85], [-8.39, -5.22, 28.96], [-2.25, -13.48, 26.31], [5.03, -10.61, 26.31], [4.79, -8.82, 23.87], [-8.26, -5.23, 23.82], [-2.56, -13.38, 21.51], [-1.28, -0.96, 20.63], [2.3, -9.17, 31.45], [0.02, -11.32, 31.2], [-0.21, -9.53, 28.85], [2.52, -10.96, 28.96], [2.3, -9.17, 26.31], [0.02, -11.33, 26.31], [-0.21, -9.57, 23.75], [2.54, -11.01, 23.93], [2.59, -9.28, 21.5], [0.04, -11.35, 20.79], [-8.16, -7.01, 31.45], [-0.89, -4.15, 31.2], [-1.11, -2.36, 28.85], [1.61, -3.79, 28.96], [-8.16, -7.02, 26.31], [-0.88, -4.15, 26.31], [-1.06, -2.29, 23.73], [1.62, -3.79, 23.55], [-8.01, -6.73, 21.02], [-0.55, -3.96, 21.34], [-3.62, -2.71, 31.45], [-5.89, -4.86, 31.2], [0.25, -13.12, 28.85], [-3.39, -4.51, 28.96], [-3.61, -2.72, 26.31], [-5.89, -4.87, 26.31], [0.26, -13.08, 23.76], [-3.39, -4.53, 23.74], [-3.59, -2.64, 21.29], [-6.06, -4.52, 21.17], [1.84, -5.58, 31.45], [-0.43, -7.73, 31.2], [-0.66, -5.95, 28.85], [2.07, -7.38, 28.96], [1.84, -5.59, 26.31], [-0.43, -7.74, 26.31], [-0.71, -5.96, 23.69], [1.95, -7.38, 23.82], [1.69, -5.87, 21.02], [-0.27, -8.08, 21.16], [-3.16, -6.3, 31.45], [-5.44, -8.45, 31.2], [-5.66, -6.66, 28.85], [-2.93, -8.09, 28.96], [-3.16, -6.3, 26.31], [-5.43, -8.46, 26.31], [-5.6, -6.65, 23.69], [-2.92, -8.08, 23.72], [-3.17, -6.3, 20.87], [-5.78, -8.65, 21.35]], "largest_force_eV_per_A": 0.017}, "run_times": ["structure search with the learned potential PET-MAD and D3 (150 atoms): 131 s on 16 vCPUs (Intel Xeon).", "r²SCAN+rVV10 relaxation of a slab in our DFT code, 3 runs (70 to 150 atoms): 74 to 1,335 s each on 16 vCPUs (AMD EPYC, Intel Xeon).", "r²SCAN+rVV10 single point of a slab in our DFT code (150 atoms): 447 s on 60 vCPUs (AMD EPYC).", "r²SCAN+rVV10 single point of a slab in our DFT code, 2 runs (70 to 80 atoms): 97 to 462 s each on 16 vCPUs (AMD EPYC)."]}